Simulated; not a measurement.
{"formula": "C12H10Cl2HgN2O4", "space_group": "P-1", "property": "lattice thermal conductivity", "of": {"temperature_K": 600}, "method": {"name": "the phonons' Boltzmann equation with three-phonon, four-phonon and isotope scattering, and wave-like tunnelling between branches, on forces from r²SCAN+rVV10", "program": "The DFT code, phono3py 4.13 and FourPhonon 1.3, with our own scripts for the force constants", "known_error": "In our tests near 300 K, some in PBEsol, crystals that were too anharmonic for this method or had imaginary modes came out at 0.3 to 4 times the measured value."}, "notes": ["An element's sites are numbered in the order in which the structure lists them.", "Wavevectors q are in the reciprocal axes of the conventional cell.", "The values leave out spin–orbit coupling.", "The remaining notes are on the crystal's structure and ground state.", "The gap in r²SCAN+rVV10 is typically 20 to 30% too narrow, by our tests."], "caution": "Some of these results are doubtful; see the notes after them.", "structure": {"cell": {"a": 3.726, "b": 6.483, "c": 14.311, "alpha": 98.81, "beta": 96.02, "gamma": 96.58}, "sites": [["N", "2i", 0.063, 0.22, 0.1547], ["H", "2i", 0.0647, 0.5219, 0.4089], ["H", "2i", 0.1355, 0.5282, 0.8958], ["H", "2i", 0.1411, 0.3217, 0.7345], ["H", "2i", 0.2606, -0.0189, 0.2154], ["H", "2i", 0.388, 0.1484, 0.536], ["Hg", "1a", 0, 0, 0], ["C", "2i", 0.0641, 0.4381, 0.3373], ["C", "2i", 0.0455, 0.5891, 0.8322], ["C", "2i", 0.0484, 0.475, 0.7417], ["C", "2i", 0.1728, 0.1354, 0.2299], ["C", "2i", 0.1786, 0.2391, 0.3228], ["C", "2i", 0.3113, 0.1338, 0.4012], ["O", "2i", 0.2777, 0.2293, 0.4871], ["O", "2i", 0.4463, 0.9683, 0.386], ["Cl", "2i", 0.4667, 0.7672, 0.0681]], "relaxed_in": "r²SCAN+rVV10", "starting_structure": "a measured one from the Crystallography Open Database"}, "values": {"conductivity_W_per_m_K": null}, "ground_state": {"method": "r²SCAN+rVV10", "program": "dft", "energy_above_hull_meV_per_atom": 214, "magnetic_order": "none"}, "notes_on_the_results": {"notes": ["The conductivity isn't settled, since the calculation gives its phonons a mean width of 35.0% of their frequencies, counting none as over 100%, which is too wide for the method, whose limit is 8%. That width may be the method's error, since the crystal has stiff bonds, with phonons up to 3194 cm⁻¹, and where such bonds swing, as in a molecular ion, this method can overstate four-phonon scattering. Without four-phonon scattering, whose calculated rates are unsure once they are so high, the mean width would be 5.5%. The fitted force constants give no imaginary phonon.", "Much of the heat would pass by tunnelling between modes, which this method overestimates in a crystal of weakly bound layers, chains or molecules. The solution itself came to 1.93 W/(m K), as a mean over directions. That and the figures below may be far off, and count as no values. In our tests, crystals that were too anharmonic mostly came out at 0.4 to 0.9 times their measured conductivities, but CuI at 4 times. The force constants were fitted to the forces in 142 randomly displaced supercells, with Born charges found by perturbation theory with r²SCAN.", "By direction, the solution came to 0.83 W/(m K) along a, 2.76 along b and 2.41 along c, and its principal values are 0.17, 2.46 and 3.16. The lowest lies 23° from the normal to b and c. The lowest isn't settled, since much of it is tunnelling between modes, which this method overestimates across weakly bound layers or chains. The middle principal value, 2.46, may be too high, since 96% of it is tunnelling between modes, which this method overestimates across weakly bound chains or molecules.", "The heat capacity is 2.51 MJ/(m³ K). In displacements as large as classical thermal motion's, the cubic forces are 18% of the harmonic ones. The strongest bonds set that figure, which says little of a loosely held atom. Over all the modes, most of which carry little heat, the phonons' widths are on average 35.0% of their frequencies, and would be 5.5% without four-phonon scattering. Four-phonon collisions make 44% of the scattering of those that carry the heat.", "Half of the heat is carried by phonons below 30 cm⁻¹, and nine tenths below 103, in a spectrum that reaches 3194 and whose widest gap runs from 1709 to 2735. Half is carried by free paths of over 2.5 nm, in modes that hold 0.42% of the heat capacity. Half is carried by phonons that are faster than 1.7 km/s, and half by those that live longer than 1.4 ps. These medians follow whichever modes still carry the heat, so more scattering can raise them.", "By frequency, in steps of 20 cm⁻¹ from zero, the shares of the heat are 24, 51, 11, 3, 1, 2, 2, 1 and 1%, with 4% above 180. By branch, counted from the lowest at each wavevector, the first 6 carry 20, 30, 11, 22, 4 and 1%, and the other 87 together 12%.", "These are the 8 modes with the largest shares of the heat on this mesh of 165 wavevectors, each with its number of equivalent wavevectors, its frequency, speed and lifetime, and their joint share: branch 4 at q = (0, 1/5, 0), ×2, 30 cm⁻¹, 3.4 km/s, 2.6 ps, 8.7%; branch 2 at q = (1/11, 0, 0), ×2, 15 cm⁻¹, 2.8 km/s, 4.4 ps, 7.5%; branch 4 at q = (0, 0, 1/3), ×2, 35 cm⁻¹, 4.2 km/s, 1.5 ps, 5.7%; branch 1 at q = (1/11, 0, 0), ×2, 10 cm⁻¹, 1.7 km/s, 7.7 ps, 5.0%; branch 3 at q = (1/11, 0, 0), ×2, 24 cm⁻¹, 2.7 km/s, 2.9 ps, 4.5%; branch 1 at q = (0, 1/5, 0), ×2, 16 cm⁻¹, 1.5 km/s, 3.6 ps, 2.4%; branch 2 at q = (2/11, 1/5, −1/3), ×2, 29 cm⁻¹, 3.0 km/s, 1.3 ps, 1.9%; branch 2 at q = (2/11, 1/5, 0), ×2, 26 cm⁻¹, 2.5 km/s, 1.8 ps, 1.8%. The modes nearest Γ also stand for the longer waves that the mesh misses, so their shares, and those of the lowest frequencies, depend on the mesh. The four-phonon rates are sampled at random, so the lifetime and share of a mode that is scattered mostly that way can be far off.", "It would be 10% higher without four-phonon scattering, the same with one isotope of each element, and the same by relaxation times. Tunnelling between modes gives 94% of it, or 1.8 W/(m K), which is left out of the shares of the heat above. In grains of 100 nm, whose walls scatter every phonon, it is 1.92 W/(m K), or 99% as much. That includes 1.8 W/(m K) of tunnelling, which was calculated again with the walls' scattering added to the modes' widths. Of the heat in those grains, tunnelling aside, half is carried below 30 cm⁻¹ and nine tenths below 109, and the lowest three branches carry 61%. Tunnelling isn't calculated again for the mean values without four-phonon scattering and with one isotope of each element, but is held at 1.8 W/(m K).", "By the fitted force constants, the lowest optical mode at Γ is 22 cm⁻¹, with 34% of its kinetic energy on O (20% on O1 and 13% on O2), 32% on Hg and 26% on C (10% on C6); and the lowest mode of the waves that double the cell, at q = (0, 0, 1/2), is 9 cm⁻¹, with 62% of its kinetic energy on Hg, 19% on Cl and 12% on C. Under 40 cm⁻¹ the fit can be off by tens of cm⁻¹, and can hide a weak instability. A mode can be low because its atoms are heavy, so these shares needn't show which atom is held most loosely.", "At 600 K its phonons are strongly damped. Heat then also shifts their frequencies, which is left out, and can change the value by a third or more. The widths and the four-phonon share may be too high, and the conductivity too low, since the crystal has stiff bonds, with phonons up to 3194 cm⁻¹, and where such bonds swing, as in a molecular ion, this method can overstate four-phonon scattering. Hydrogen's zero-point motion is large, and its effect on the force constants is left out. In our test, r²SCAN gave LiH 1.5 times its measured conductivity, and NaH 3 times a pressed pellet's.", "In its harmonic spectrum, by frozen waves, a mode at Γ or on the zone's boundary is too soft, beside the calculation's noise, to be sure of its frequency or that it's real.", "The remaining notes are on the crystal's structure and ground state.", "Its volume ends 7% smaller than in the measured structure from which it began. The calculation leaves out thermal and zero-point expansion."]}, "run_times": {"this_property": ["Drawing of randomly displaced supercells: 5 s on 4 vCPUs (AMD EPYC).", "r²SCAN+rVV10 single point, 146 runs: from 5 s (93 atoms, 4 k-points) to 30 s (155 atoms, 4 k-points) on 16 vCPUs, summing to 31 min.", "r²SCAN DFPT permittivity and Born charges with their ground state (31 atoms, 48 k-points, further k-points of its own for the field's response): 16 s on 16 vCPUs (AMD EPYC).", "phono3py and FourPhonon, phonon Boltzmann transport with three-phonon scattering and randomly sampled four-phonon processes, after a fit of force constants to given forces (31 atoms, 165 three-phonon q-points): 27 min on 32 vCPUs (AMD EPYC).", "Together these used 23 vCPU-hours."]}}